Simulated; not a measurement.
{"material": "P6₃/mmc Cr₂AlC(0001) on Pm-3m NbRh₃(111)", "family": "joints between two conductors", "design": {"substrate": "NbRh3", "film": "Cr2AlC", "fit": 1}, "method": "One abrupt interface between two stoichiometric slabs in vacuum, at 0 K, with the film strained to the substrate. Indices are on the axes of each space group's standard setting. Each crystal was relaxed beforehand in r²SCAN+rVV10 in VASP. The learned potential PET-MAD ranked its faces and endings, and with D3 chose the arrangement, and but for magnetic metals and some other magnets set the film's thinning and inner displacements and each slab's far face, which DFT holds as they are. r²SCAN+rVV10 in our DFT code (PAW, 480 eV, dipole correction) relaxed up to 6 Å on each side of the interface, and the same atoms of each slab alone, for up to three pairs of endings. The values are those of the pair with the highest work of separation less the cost of its two cuts, which is the potential's less what the bare slabs gain in DFT.", "check_against_measurements": {"summary": "The works were compared with published values for 30 pairs. The 6 pairs of solid elements, whose values rest on estimated surface energies, were 0.27 J/m² off (root mean square), but the 24 of a metal on a carbide, nitride or boride, mostly measured as liquid drops and then raised by 28% (the median by which the solid metals' calculated surface energies exceed their liquids' measured surface tensions), were 1.3 J/m² too high on average, and their differences hardly beat predicting none (1.15 against 1.26 J/m²). The work functions of 41 faces, nearly all of elements, were 0.31 eV off, and 0.11 eV too low on average. Works between other compounds, and the distance, are unchecked. About a fifth of the library was added after this comparison: most of its magnets, ordered alloys and semimetals, every crystal of over 24 atoms, and those with Pr, Nd or a noble gas.", "properties": {"work of separation": {"bar": "missed, with an error in a change of 1.18 J/m², against a bar of 0.45 and 1.44 for predicting no change", "least_change_taken_as_resolved": "1.45 J/m²"}, "contact potential": {"bar": "missed, with an error in a change of 0.41 eV, against a bar of 0.30 and 0.82 for predicting no change", "least_change_taken_as_resolved": "0.45 eV"}}}, "warnings": ["Cr₂AlC is taken to have no magnetic order, and so has no spin here, whether or not r²SCAN would give it a moment.", "Nothing tests how far the two crystals would react in time, or whether this interface could be grown. Other faces, endings or oxygen contents can give very different values."], "substrate": {"formula": "NbRh3", "space_group": "Pm-3m", "lattice_lengths_A": [3.86, 3.86, 3.86], "face": "(111)", "cells_in_the_ending": 1, "outer_planes_before_relaxing": "NbRh₃, NbRh₃ at 2.2 Å", "on_the_relaxed_bare_face": "each element's outermost atom lies at a depth of 0.0 Å for Rh and 0.1 Å for Nb", "bare_work_function_eV": 5.07}, "film": {"formula": "Cr2AlC", "space_group": "P6_3/mmc", "lattice_lengths_A": [2.824, 2.824, 12.603], "face": "(0001)", "cells_in_the_ending": 1, "outer_planes_before_relaxing": "Cr, C at 1.1 Å, Cr at 2.1 Å", "on_the_relaxed_bare_face": "each element's outermost atom lies at a depth of 0.0 Å for Cr, 1.1 Å for C and 4.3 Å for Al", "note": "The lattice lengths are the unstrained crystal's, and the bare levels the strained film's.", "bare_work_function_eV": 4.83}, "fit": "4 cells of Cr₂AlC(0001) on 1 of NbRh₃(111), with [2-1-10] along [10-1], in 25.8 Å² and 56 atoms; the film is strained by −3.4% and −3.4% in the plane and +1.6% along its normal", "values": {"work_of_separation_J_per_m2": 5.97, "shortest_distance_across_A": 2.59, "contact_potential_eV": -0.24}, "standard_errors": {}, "definitions": {"work_of_separation_J_per_m2": "The energy to part the interface into two relaxed slabs, with the film still strained.", "shortest_distance_across_A": "The shortest distance between an atom of the substrate and one of the film.", "contact_potential_eV": "The film's work function less the substrate's, on the bare faces that join."}, "search": ["the learned potential PET-MAD, with D3's dispersion, relaxed 32 placings of 2 pairs of endings, and has a work of separation of 6.06 J/m² for this one", "NbRh₃ ends, before relaxing and in one cell of its face, in NbRh₃, NbRh₃ at 2.2 Å", "Cr₂AlC ends, before relaxing and in one cell of its face, in Cr, C at 1.1 Å, Cr at 2.1 Å"], "other_endings": ["in the same DFT with Cr₂AlC ending in Al, Cr at 2.1 Å, which ranks 0.39 J/m² behind: contact potential −0.63 eV and work of separation 5.55 J/m², with a bare work function of 4.44 eV for Cr₂AlC and Al–Rh nearest across (its joined cell's furthest atom, of Nb, moved 0.26 Å)"], "bonding": "shortest distance across 2.59 Å (Cr–Rh, the film's atom first); contacts within 1.17 times their covalent radii and 0.7 Å of both atoms' shortest: Cr–Rh 34.9 per nm² at 2.59–2.66 Å, Cr–Nb 11.6 per nm² at 2.81–2.82 Å", "structure": {"cell_A": [[5.458, 0.0, 0.0], [-2.729, 4.727, 0.0], [0.0, 0.0, 38.4]], "symbols": "Nb Rh Rh Rh Nb Rh Rh Rh Nb Rh Rh Rh Nb Rh Rh Rh Nb Rh Rh Rh Nb Rh Rh Rh Al Cr C Cr Al Cr C Cr Al Cr C Cr Al Cr C Cr Al Cr C Cr Al Cr C Cr Al Cr C Cr Al Cr C Cr", "substrate_atoms": 24, "positions_from_the_learned_potential_A": [[2.73, 1.58, 7.26], [-1.35, 3.93, 7.16], [0.0, 1.6, 7.16], [1.34, 3.93, 7.16], [-0.01, 3.15, 9.26], [4.09, 0.79, 9.37], [2.73, 3.16, 9.37], [1.36, 0.79, 9.37], [0.0, 0.0, 11.59], [1.36, 2.36, 11.59], [2.73, -0.0, 11.59], [-1.36, 2.36, 11.59], [2.73, 1.58, 13.75], [-1.36, 3.94, 13.8], [0.0, 1.57, 13.8], [1.36, 3.94, 13.8], [-0.0, 3.15, 16.06], [4.09, 0.79, 16.01], [2.73, 3.14, 16.01], [1.37, 0.79, 16.01], [2.73, 4.73, 18.13], [1.38, 2.35, 18.27], [2.73, 0.01, 18.27], [4.08, 2.35, 18.27], [-0.0, 1.56, 31.24], [4.1, 0.77, 29.06], [4.09, 2.35, 27.97], [0.0, 1.56, 26.85], [4.09, 0.78, 24.75], [0.0, 1.57, 22.65], [-1.35, 2.36, 21.52], [4.1, 0.78, 20.4], [2.72, 1.56, 31.24], [1.37, 0.77, 29.06], [1.37, 2.35, 27.97], [2.73, 1.56, 26.85], [1.36, 0.77, 24.75], [2.73, 1.56, 22.63], [1.35, 2.36, 21.52], [1.37, 0.78, 20.4], [-1.37, 3.93, 31.24], [2.73, 3.14, 29.06], [2.73, 4.71, 27.97], [-1.36, 3.92, 26.85], [2.73, 3.14, 24.75], [-1.36, 3.93, 22.65], [2.73, 4.72, 21.53], [2.73, 3.14, 20.4], [1.36, 3.93, 31.24], [0.0, 3.14, 29.06], [0.0, 4.71, 27.97], [1.37, 3.92, 26.85], [-0.0, 3.14, 24.75], [1.36, 3.93, 22.65], [0.0, 4.7, 21.52], [0.0, 3.14, 20.32]], "relaxed_positions_A": [[2.73, 1.58, 7.26], [-1.35, 3.93, 7.16], [0.0, 1.6, 7.16], [1.34, 3.93, 7.16], [-0.01, 3.15, 9.26], [4.09, 0.79, 9.37], [2.73, 3.16, 9.37], [1.36, 0.79, 9.37], [0.0, 0.0, 11.59], [1.36, 2.36, 11.59], [2.73, 0.0, 11.59], [-1.36, 2.36, 11.59], [2.73, 1.57, 13.77], [-1.36, 3.94, 13.8], [-0.0, 1.58, 13.8], [1.36, 3.94, 13.8], [-0.0, 3.15, 16.08], [4.09, 0.79, 16.02], [2.73, 3.14, 16.02], [1.37, 0.79, 16.02], [2.74, 4.72, 18.12], [1.38, 2.35, 18.31], [2.73, 0.01, 18.31], [4.09, 2.35, 18.31], [-0.0, 1.57, 31.26], [4.1, 0.78, 29.08], [4.1, 2.36, 27.98], [0.0, 1.57, 26.87], [4.09, 0.78, 24.77], [0.0, 1.58, 22.66], [-1.35, 2.36, 21.53], [4.1, 0.78, 20.46], [2.73, 1.57, 31.26], [1.37, 0.78, 29.08], [1.37, 2.36, 27.98], [2.73, 1.57, 26.87], [1.37, 0.78, 24.77], [2.73, 1.57, 22.64], [1.36, 2.36, 21.53], [1.36, 0.78, 20.46], [-1.37, 3.93, 31.26], [2.73, 3.14, 29.08], [2.73, 4.72, 27.98], [-1.36, 3.93, 26.87], [2.73, 3.14, 24.77], [-1.36, 3.93, 22.66], [2.73, 4.72, 21.55], [2.73, 3.15, 20.46], [1.36, 3.93, 31.26], [0.0, 3.14, 29.08], [0.0, 4.72, 27.98], [1.37, 3.93, 26.87], [0.0, 3.14, 24.77], [1.36, 3.93, 22.66], [0.0, 4.71, 21.53], [0.0, 3.15, 20.36]], "largest_force_eV_per_A": 0.029}, "run_times": ["structure search with the learned potential PET-MAD and D3 (56 atoms): 97 s on 16 vCPUs (AMD EPYC).", "r²SCAN+rVV10 relaxation of a slab in our DFT code, 5 runs (24 to 56 atoms): 22 to 112 s each on 16 vCPUs (AMD EPYC, Intel Xeon).", "r²SCAN+rVV10 single point of a slab in our DFT code, 5 runs (24 to 56 atoms): 25 to 184 s each on 16 vCPUs (AMD EPYC, Intel Xeon)."]}